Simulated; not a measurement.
{"formula": "Ti3NiGa2", "space_group": "P4/mmm", "property": "a calculation that gave no result", "of": {"calculation": "magnetocrystalline anisotropy", "settings": {"functional": "r2SCAN", "self-consistent": false}}, "method": {"name": "magnetocrystalline anisotropy, for the crystal as relaxed in r²SCAN", "program": "dft"}, "caution": "The crystal's structure or ground state is in some doubt; see the notes after the results.", "structure": {"cell": {"a": 2.775, "c": 11.493}, "sites": [["Ti", "1a", 0, 0, 0], ["Ti", "2g", 0, 0, 0.3492], ["Ni", "1d", 0.5, 0.5, 0.5], ["Ga", "2h", 0.5, 0.5, 0.1734]], "relaxed_in": "r²SCAN", "starting_structure": "a calculated one from the Alexandria database"}, "ground_state": {"method": "r²SCAN", "program": "dft", "energy_above_hull_meV_per_atom": 72, "magnetic_order": "antiferromagnetic", "kind_of_order_is_decided_in_this_method": false}, "notes_on_the_results": {"notes": ["The anisotropy is not settled, since the spins' response to spin–orbit coupling could not be solved.", "The remaining notes are on the crystal's structure and ground state.", "The magnetic order is undecided, since the lowest states are too close to rank with confidence. DFT often gives a metal weak moments that the real one lacks, so this one's may not be real."]}, "run_times": {"this_calculation": ["r²SCAN single point with force-theorem magnetic anisotropy, stopped by an error (12 atoms, 242 k-points, spin-polarised): 37 s on 16 vCPUs (Intel Xeon)."]}}